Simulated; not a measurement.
{"step": "SiH3CH3* → SiH2CH3* + H*", "covered_by": "Si*, 3 in the cell, or 2.6 a nm²", "face": "NiSi(111)", "about": "Part of a network of reactions for the thermal atomic layer deposition of NiSi on itself. The slab was cut from the crystal at rev-vdW-DF2's lattice (a = 5.156, b = 3.364, c = 5.600 Å), and is 8.2 Å thick, with its lowest 57% of atoms held and Ni and Si outermost. In rev-vdW-DF2 it had the lowest surface energy, by only 1 to 3%, of 39 endings of 9 low-index faces that aren't polar, each in its smallest cell, at chemical potentials midway between those of the film's equilibria with its two neighbouring solids. In rev-vdW-DF2's tests of this slab with Cl, CO and an adatom, a finer k-mesh than the energies' moved an energy of adsorption by up to 0.01 eV (0.8%), a wider cell (where the site was the same) by 0.009 eV (0.7%), and more held layers by 0.03 eV (2.3%), where the percentages are of those energies' mean size.", "method": "Plane-wave PAW DFT in our DFT code. rev-vdW-DF2 made the structures and vibrations, from starts that learned potentials proposed, and r²SCAN+rVV10, optB88-vdW and RPBE are single points on those structures. optB88-vdW is close kin to rev-vdW-DF2, so their agreement shows little. RPBE has no dispersion, so it binds large fragments too weakly, to the slab and to each other. A star marks what is adsorbed. Energies are electronic, with no zero-point energy unless they say so. PET-MAD ran with D3 dispersion. The slab is Ni42Si48, with its lowest 51 atoms held, in a cell of 1.16 nm² by 27.5 Å, with a dipole correction. Its k-mesh is 2×2 shifted for structures and 3×3 shifted for energies, which are extrapolated from a Gaussian smearing of 0.2 eV. Each energy had a search for lower electronic states. rev-vdW-DF2's also tested for a magnet, and the other methods have spin only where it found one. In a bond or a structure the slab's atoms are marked (s) and the layer's (l), and z is from the slab's highest atom under the layer alone. Atoms count as bonded within 1.22 times the sum of their covalent radii plus 0.1 Å, and hollows of different stacking aren't told apart. Wavenumbers are with the slab held still, so by the reduced mass the stretch of a bond to one of its atoms is too low, by up to about half where that atom is much the lighter. The layer is held still too, so the stretch of a heavy atom's bond to one of its light atoms can be several times too low. The layer serves as the surface. Its atoms stay near their places in the lowest arrangement found in which all touch the slab, and none of the slab's moves by over about 1.8 Å. Each energy is taken against that layer alone. Whatever the equation names is added to the whole layer. Whether such a layer would form, or last at a process's temperature, isn't tested here. Each reactant and product is at its lowest found, in a cell of its own with the whole layer. But SiH3CH3* was sought by landing the free molecule, so a lower form may lie behind a barrier. A path may pass through such a form, and the values still count from the given one.", "the_layer_alone_in_rev-vdW-DF2": {"copies_by_their_bonds": {"Si to 2 Ni and 3 Si": 3}}, "search": "The learned potential PET-MAD began 18 scans and 40 guesses with the bonds half made, and refined the lowest. DFT tried 3 of its lowest paths, and a lower one may exist. Moves between sites are taken to be faster than the step.", "known_errors": ["Against 15 barriers of small molecules on Ru, Rh, Ir and NiAl, derived from measurements (three are those of functionals that match molecular beams, one of them RPBE), the mean absolute error was 0.41 eV (46% of the mean size) in rev-vdW-DF2, 0.50 (55%) in r²SCAN+rVV10, 0.35 (39%) in optB88-vdW and 0.16 (18%) in RPBE. On average rev-vdW-DF2 put the 7 from the gas 0.56 eV (77%) too low, the 5 splittings on the surface 0.29 eV (31%) too low and the 3 recombinations 0.28 eV (22%) too high. In rev-vdW-DF2, 29 differences between them of over 0.2 eV (0.87 on average) were 58% off, and 86% had the right sign. So rev-vdW-DF2 missed our pass mark (0.2 eV and 25%, with differences under 50% off and 85% right in sign). RPBE met it. Trends between faces are barely tested. No measured case had a halogen, a precursor or a large ligand, or was on Mo or a silicide.", "That check is of clean faces. Among spectators only two values were checked, water's binding among O on Ru and CO's barrier to burning among O on Rh (with 0.44 of a layer, against the measured 0.5), and the mean absolute error was 0.18 eV (20% of the mean size) in rev-vdW-DF2, 0.33 (37%) in r²SCAN+rVV10, 0.18 (21%) in optB88-vdW and 0.27 (30%) in RPBE. These are too few for a pass.", "A lower arrangement may exist. A fragment that is no step's reactant has seldom had such a start.", "Of 161 random states and tops on covered faces, a search twice as long from another seed found one lower by over 0.1 eV for 29 (18%), by 1.12 eV at most, and only a higher one for 25. It found one for 1 of the 2 that had none.", "In 14 random cases with no spin in the narrower cells, VASP's r²SCAN+rVV10 gave the saddles' heights over their two ends within 0.008 eV of this program's on average (1.0% of their mean size), and 0.04 eV at worst."], "outcome": "The top is a saddle that was converged on DFT's forces, with a negative curvature along its mode. DFT relaxations from its two sides gave the structures before and after it. Those could stop at 0.05 eV/Å, so either may be a shelf and no true minimum.", "top_above_the_reactants_eV": {"covered": {"rev-vdW-DF2": 0.3, "r²SCAN+rVV10": 0.28, "optB88-vdW": 0.39, "RPBE": 0.58, "range": "0.30 eV, 77% of their mean size (0.11 eV without RPBE)"}, "clean": {"rev-vdW-DF2": 0.18, "r²SCAN+rVV10": 0.12, "optB88-vdW": 0.28, "RPBE": 0.33}}, "top_above_the_free_molecule_eV": {"covered": {"rev-vdW-DF2": -0.02, "r²SCAN+rVV10": -0.03, "optB88-vdW": 0.0, "RPBE": 0.73, "range": "0.76 eV, 390% of their mean size (0.03 eV without RPBE)", "signs": "too near zero to tell"}, "clean": {"rev-vdW-DF2": -0.2, "r²SCAN+rVV10": -0.3, "optB88-vdW": -0.13, "RPBE": 0.48}}, "top_above_the_products_eV": {"covered": {"rev-vdW-DF2": 1.05, "r²SCAN+rVV10": 1.2, "optB88-vdW": 1.11, "RPBE": 1.29, "range": "0.24 eV, 21% of their mean size (0.15 eV without RPBE)"}, "clean": {"rev-vdW-DF2": 1.38, "r²SCAN+rVV10": 1.51, "optB88-vdW": 1.48, "RPBE": 1.48}}, "reaction_energy_eV": {"covered": {"rev-vdW-DF2": -0.75, "r²SCAN+rVV10": -0.92, "optB88-vdW": -0.72, "RPBE": -0.71, "range": "0.21 eV, 27% of their mean size (0.20 eV without RPBE)", "signs": "agree"}, "clean": {"rev-vdW-DF2": -1.2, "r²SCAN+rVV10": -1.39, "optB88-vdW": -1.19, "RPBE": -1.16}}, "rise_of_the_top_from_the_clean_face_eV": {"rev-vdW-DF2": 0.18, "r²SCAN+rVV10": 0.27, "optB88-vdW": 0.14, "RPBE": 0.25, "range": "0.13 eV, 62% of their mean size (0.13 eV without RPBE)", "signs": "agree"}, "rates": {"about": "By transition-state theory, at kT/h over the highest in free energy of the top and the two sides, with no tunnelling, diffusion or count of equivalent paths. Where two fragments meet, a constant is per site, and is to be multiplied by both coverages. The adsorbate's atoms vibrate harmonically on a rigid slab, with imaginary modes and those under 50 cm⁻¹ raised to that, which understates the entropy of what is loosely bound. They leave out the layer's own vibrations and the entropy of its arrangements.", "°C": [200, 300, 400], "forward": {"rev-vdW-DF2_zero_point_change_to_the_top_eV": -0.04, "rev-vdW-DF2_prefactor_over_the_top_at_300_°C_per_s": "1.2e+11", "log10_rate_constant_per_s": {"rev-vdW-DF2": [8.3, 8.8, 9.1], "r²SCAN+rVV10": [8.5, 8.9, 9.2], "optB88-vdW": [7.4, 8.0, 8.4], "RPBE": [5.3, 6.3, 7.0], "range": [3.2, 2.6, 2.2], "range_without_RPBE": [1.1, 0.9, 0.8]}}, "backward": {"rev-vdW-DF2_zero_point_change_to_the_top_eV": -0.03, "rev-vdW-DF2_prefactor_over_the_top_at_300_°C_per_s": "2.5e+12", "log10_rate_constant_per_s": {"rev-vdW-DF2": [1.5, 3.4, 4.8], "r²SCAN+rVV10": [-0.1, 2.1, 3.6], "optB88-vdW": [0.9, 2.9, 4.3], "RPBE": [-1.0, 1.3, 3.0], "range": [2.5, 2.1, 1.8], "range_without_RPBE": [1.6, 1.3, 1.2]}}, "from_the_gas": {"about": "Of an ideal gas that is trapped at every collision, and then either leaves or takes this step, on 15 sites a nm².", "collisions_per_site_and_s_at_10_Pa": [12000.0, 11000.0, 10000.0], "log10_chance_per_collision": {"rev-vdW-DF2": [-3.4, -3.3, -3.2], "r²SCAN+rVV10": [-3.2, -3.2, -3.1], "optB88-vdW": [-3.6, -3.5, -3.4], "RPBE": [-11.3, -9.8, -8.8], "range": [8.1, 6.6, 5.7], "range_without_RPBE": [0.4, 0.3, 0.3]}}}, "in_rev-vdW-DF2": {"apart": {"SiH3CH3*": "no bond to the slab", "SiH2CH3*": "Si to 1 Si", "H*": "H to 1 Si"}, "along_the_path": {"before": {"eV_against_the_top_on_the_structures_mesh": -0.32, "parting_Si5–H6_Å": 1.5, "bonded": "no bond to the slab"}, "top": {"eV_against_the_top_on_the_structures_mesh": 0.0, "parting_Si5–H6_Å": 1.79, "bonded": "Si to 1 Ni; H to 1 Ni"}, "after": {"eV_against_the_top_on_the_structures_mesh": -0.37, "parting_Si5–H6_Å": 3.42, "bonded": "Si to 1 Ni; H to 1 Ni and 1 Si"}}, "at_the_top": {"bonds_to_the_slab_Å": {"Si5–Ni(s)": [2.48], "H6–Ni(s)": [1.55]}, "own_bonds_Å": {"C1–H2": 1.1, "C1–H3": 1.1, "C1–H4": 1.1, "C1–Si5": 1.88, "Si5–H6": 1.79, "Si5–H7": 1.5, "Si5–H8": 1.5}, "bader_charge_e": -0.03, "bader_charges_e": {"C1": -0.72, "H2": 0.02, "H3": 0.02, "H4": 0.02, "Si5": 2.31, "H6": -0.39, "H7": -0.66, "H8": -0.65}, "work_function_eV": {"the_layer_alone": 4.85, "with_it": 4.58}, "wavenumbers_cm-1": "147i 57 72 94 171 195 327 453 607 660 692 781 852 876 905 1224 1386 1399 1637 2100 2123 2929 3007 3026", "structure_Å": "C1 0.00 0.00 2.83; H2 -0.52 -0.81 2.30; H3 -0.18 -0.10 3.91; H4 1.08 -0.10 2.65; Si5 -0.64 1.69 2.33; H6 -0.44 3.06 1.18; H7 -2.13 1.76 2.54; H8 -0.03 2.69 3.27; Ni(s) -0.19 2.17 -0.07"}}, "notes": ["SiH3CH3* is taken as it lands from the gas, with no full bond from its Si to the slab. A form with one may be much lower, and may be the one in which it lands on another face.", "In RPBE the reactant lies above the free molecule at this structure, so barriers and rates from that state mean little there."], "run_times": ["a search for a fragment's layers with the learned potential PET-MAD (111 atoms): 1,681 s on 16 vCPUs (AMD EPYC).", "anneals by molecular dynamics, and relaxations with a learned potential, and not DFT (93 atoms): 109 s on one shared H100.", "relaxations with a learned potential, and not DFT (93 atoms): 1 s on one shared H100.", "rev-vdW-DF2 relaxation of a slab in our DFT code, 3 runs (93 atoms): 56 to 58 s each on 16 vCPUs (AMD EPYC).", "rev-vdW-DF2 single point on a slab in our DFT code, with a search for lower electronic states, 4 runs (93 to 101 atoms): 30 to 506 s each on 16 vCPUs (AMD EPYC, Intel Xeon).", "a search for a fragment's poses with the learned potential PET-MAD (101 atoms): 448 s on 16 vCPUs (Intel Xeon).", "a search for a step's saddles with the learned potential PET-MAD (101 atoms): 981 s on 16 vCPUs (Intel Xeon).", "rev-vdW-DF2 search for a saddle and its ends in our DFT code, with the learned potential PET-MAD choosing the steps (101 atoms): 1,081 s on 16 vCPUs (AMD EPYC).", "r²SCAN+rVV10 single point on a slab in our DFT code, with a search for lower electronic states, 2 runs (93 to 101 atoms): 163 to 434 s each on 16 vCPUs (AMD EPYC, Intel Xeon).", "optB88-vdW single point on a slab in our DFT code, with a search for lower electronic states, 2 runs (93 to 101 atoms): 59 to 70 s each on 16 vCPUs (AMD EPYC, Intel Xeon).", "RPBE single point on a slab in our DFT code, with a search for lower electronic states, 2 runs (93 to 101 atoms): 44 to 160 s each on 16 vCPUs (AMD EPYC, Intel Xeon).", "rev-vdW-DF2 force constants of an adsorbate by finite differences in our DFT code, 2 runs (101 atoms): 782 to 938 s each on 16 vCPUs (Intel Xeon)."]}